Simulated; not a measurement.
{"material": "amorphous SiO₂/largely crystalline HfO₂ with an oxide layer of Gd", "family": "dipole layers between amorphous silica and largely crystalline hafnia", "design": {"dopant": "Gd", "codopant": null, "share": 50}, "added_cations_1e14_per_cm2": {"Gd": 7.26}, "method": "Learned potentials made this structure. NEP89 quenched the two films, and PET-MAD relaxed them, and then, with every mass set to 25 u, melted the middle of the stack at 5000 K, held it at 3200 K for 4.5 ps, cooled it to 1400 K in 9 ps and then to 100 K, and relaxed it. r²SCAN in VASP at 420 eV (PAW, Γ point, dipole correction) then relaxed it for up to 12 steps, towards 0.12 eV/Å. Atoms tagged 0 stayed where the potentials put them, and those tagged 2 moved as one body. A threshold shift is the vacuum step of a blank, which is the same stack with a layer of HfO₂, less this stack's. The learned potential is poor for open 4f shells, so it melted Y in place of Gd, and only the DFT relaxation tells the two apart. There Gd is trivalent, with its 4f electrons held in the core, so their levels are left out of the gap. Our DFT code has no PAW file of Eu, Gd or Yb with 4f in the core, so VASP calculated these cells. The undoped ones are our DFT code's.", "check_against_measurements": "This method missed its check: for six elements, differences between mean shifts were 0.32 V off, where 0.25 was allowed and predicting no change gives 0.44. That supports a large change's direction, and not its size. The other quantities are unchecked. Measured with Gd alone, in other stacks: about −0.35 V from a cap of unknown dose, though +0.11 V without the gate's silicon overlayer (Caraveo-Frescas et al., Applied Physics Letters, 2012).", "limits": "There is no silicon channel, gate metal or fixed charge, and the layer was put at the interface by hand. The potentials have no explicit long-range electrostatics. PET-MAD's energies favour large dipoles more than r²SCAN's do, so it probably exaggerates differences between layers. The slab's free faces can set its gap. The melt's height is fixed by an assumed volume for each oxide, which the added thickness mostly repeats.", "note": "This is one small glass. Its step scatters from glass to glass by 0.6 to 1.2 V, depending on the layer, so only the mean of many is a prediction. A state's shares are of its weight inside VASP's PAW spheres, and another division would give other shares.", "zero_of_the_shifts": "The blank only adds HfO₂ to HfO₂, which should shift nothing, yet its vacuum step lies 0.26 ± 0.05 V from that of the stack with no layer, for an unknown cause. So the zero of these shifts is unsure by about that much, and those from the blank were mostly more negative than the measured ones.", "threshold_shift_of_all_cells_V": {"mean": -0.396, "standard_error": 0.07, "cells": 127, "mean_from_the_stack_with_no_layer": -0.132}, "r2SCAN": {"vacuum_step_hafnia_less_silica_eV": -1.294, "slab_gap_eV": 3.686, "highest_filled_state_shares": {"Si": 0.0, "O": 0.91, "Hf": 0.01, "Gd": 0.08}, "lowest_empty_state_shares": {"Si": 0.0, "O": 0.18, "Hf": 0.82, "Gd": 0.0}, "threshold_shift_V": -0.185, "largest_force_left_eV_per_angstrom": 0.126, "dopants": {"Gd": {"effective_coordination_number": 4.99, "oxygen_bond_angstrom": 2.267, "share_of_its_oxygens_on_Si": 0.6, "share_of_its_oxygens_on_Hf": 0.49}}, "Si_O_Si_bridges": 35, "oxygens_on_one_Si": 26, "O_O_bonds": 0}, "structure_from_the_learned_potentials": {"cell_angstrom": [10.5, 10.5, 29.0], "elements": "Si O Si O O O O O O Si O O Si O O O Si O O O Si O O O Si O O O O O Si O Si Si Si Si Si Si O O O O O Si Si O O O Si O O Si O Si Si O O Si O Si O O O O Si O O O O O Si O O Hf O O O O O O O O Hf Hf O Hf O O Hf O O O O O O O O O Hf Hf Hf Hf Hf Hf Hf O Hf O O O O O Hf Hf Hf Hf O O O Hf O O O Hf O O O Hf O O O O O Hf Hf O O O O Hf O Hf O O O Gd O Gd O Gd O Gd O Gd O O Gd O Gd O Gd O O O", "tags": "00101001100001000111111100000101000011100011011011010110011001000110111021122122111211212121211222121211122111121121221122221122221212211212122111111111111111111111", "positions_angstrom": [[4.132, 8.754, 5.914], [2.688, 8.373, 5.212], [4.932, 6.217, 16.582], [7.721, 10.191, 6.275], [5.668, 1.081, 12.872], [3.812, 10.216, 6.522], [1.936, 1.716, 6.032], [2.43, 10.258, 10.59], [0.792, 7.606, 15.808], [5.612, 3.394, 6.626], [0.353, 2.418, 8.122], [10.269, 0.332, 6.628], [8.254, 7.881, 8.449], [2.415, 2.205, 10.743], [8.756, 3.938, 7.884], [3.432, 5.638, 8.332], [9.342, 2.672, 8.715], [4.807, 0.833, 10.327], [3.972, 10.349, 18.409], [4.604, 4.03, 10.656], [7.578, 10.478, 16.714], [6.514, 5.528, 9.588], [8.489, 2.851, 12.642], [1.518, 6.166, 10.048], [0.407, 1.832, 6.584], [3.043, 1.366, 8.302], [9.001, 9.326, 8.432], [4.945, 4.82, 6.202], [0.233, 7.231, 5.533], [4.51, 9.303, 11.887], [9.237, 6.753, 5.972], [3.403, 7.921, 9.862], [8.638, 3.799, 6.257], [2.546, 6.866, 8.957], [3.883, 5.871, 6.777], [1.753, 7.31, 6.059], [3.103, 8.847, 11.178], [0.99, 4.25, 14.112], [7.083, 10.021, 11.316], [9.83, 2.774, 5.756], [2.514, 5.866, 5.882], [5.71, 3.415, 8.23], [2.026, 8.192, 12.216], [8.58, 9.919, 12.118], [7.04, 8.724, 6.056], [2.32, 4.408, 15.106], [9.739, 0.312, 11.414], [8.46, 1.379, 8.238], [5.875, 4.024, 9.718], [4.65, 6.811, 15.089], [4.424, 7.41, 6.802], [8.449, 3.57, 11.231], [5.634, 8.903, 5.252], [7.37, 6.222, 10.779], [5.562, 0.052, 11.593], [9.16, 6.843, 7.595], [8.917, 5.226, 5.544], [3.229, 1.093, 9.918], [8.149, 7.421, 9.985], [3.354, 1.25, 6.733], [6.888, 8.104, 7.577], [9.623, 2.987, 10.269], [7.098, 3.296, 5.96], [4.581, 2.198, 6.222], [8.854, 0.055, 7.388], [9.168, 8.42, 12.274], [2.945, 9.341, 15.077], [1.863, 7.658, 7.679], [7.062, 3.193, 10.491], [8.672, 5.222, 11.233], [1.852, 10.466, 15.503], [8.114, 7.74, 5.309], [9.077, 1.675, 23.734], [0.109, 8.294, 17.436], [9.951, 1.823, 18.831], [6.268, 1.672, 23.784], [9.078, 5.177, 23.731], [7.606, 9.022, 20.12], [1.338, 3.424, 21.972], [3.833, 8.673, 23.735], [6.924, 0.234, 18.225], [8.078, 5.283, 20.156], [3.516, 6.896, 19.537], [10.372, 10.422, 23.361], [1.391, 3.025, 17.356], [8.542, 3.372, 19.326], [3.828, 1.68, 23.73], [3.523, 3.396, 18.494], [7.705, 1.674, 22.261], [2.395, 5.127, 20.163], [3.869, 6.923, 21.775], [5.125, 8.256, 19.6], [9.084, 8.676, 23.734], [10.37, 4.479, 19.421], [6.54, 9.624, 15.892], [3.825, 5.177, 23.735], [6.267, 5.173, 23.785], [3.863, 3.431, 21.775], [1.57, 3.388, 19.294], [5.122, 6.924, 23.361], [5.616, 10.248, 19.782], [2.457, 5.175, 22.259], [6.599, 3.417, 16.602], [10.159, 6.391, 19.864], [4.934, 3.517, 19.873], [6.588, 3.424, 21.971], [10.375, 6.924, 23.356], [2.827, 1.286, 15.755], [5.156, 1.592, 20.232], [7.875, 1.635, 20.233], [2.095, 1.608, 20.102], [9.114, 3.423, 21.777], [3.242, 3.152, 16.449], [7.268, 1.799, 13.803], [7.705, 5.174, 22.26], [2.068, 10.312, 19.176], [9.117, 10.422, 21.777], [1.018, 5.175, 23.782], [1.163, 7.105, 18.74], [8.919, 0.047, 19.452], [1.018, 1.673, 23.788], [6.274, 8.676, 23.786], [6.591, 10.423, 21.969], [5.117, 3.424, 23.358], [10.297, 3.567, 14.923], [7.77, 1.47, 15.926], [6.593, 6.925, 21.974], [5.125, 10.422, 23.359], [1.341, 10.424, 21.972], [3.868, 10.421, 21.778], [9.104, 7.231, 18.46], [9.118, 6.926, 21.774], [6.532, 3.485, 18.694], [2.46, 8.675, 22.261], [2.454, 1.675, 22.261], [5.095, 5.571, 19.8], [8.556, 3.566, 17.299], [1.344, 6.926, 21.967], [6.556, 6.48, 12.102], [10.368, 3.423, 23.361], [5.137, 2.044, 16.472], [7.71, 8.674, 22.262], [1.025, 8.673, 23.784], [2.594, 8.696, 20.183], [3.492, 5.614, 12.844], [0.92, 1.188, 12.253], [0.719, 0.475, 14.5], [10.051, 2.16, 16.466], [1.373, 10.11, 17.097], [0.064, 6.99, 11.726], [0.743, 5.747, 13.402], [5.432, 5.41, 13.545], [6.623, 3.649, 14.564], [4.584, 10.384, 16.307], [1.36, 3.299, 12.823], [9.06, 9.976, 17.214], [2.458, 7.115, 14.373], [6.441, 6.307, 17.124], [6.843, 6.907, 19.176], [4.799, 4.572, 16.344], [2.618, 4.416, 11.268], [3.769, 6.776, 17.555], [8.282, 0.135, 13.561], [0.157, 9.569, 19.333]]}, "structure_after_r2SCAN": {"cell_angstrom": [10.5, 10.5, 29.0], "elements": "Si O Si O O O O O O Si O O Si O O O Si O O O Si O O O Si O O O O O Si O Si Si Si Si Si Si O O O O O Si Si O O O Si O O Si O Si Si O O Si O Si O O O O Si O O O O O Si O O Hf O O O O O O O O Hf Hf O Hf O O Hf O O O O O O O O O Hf Hf Hf Hf Hf Hf Hf O Hf O O O O O Hf Hf Hf Hf O O O Hf O O O Hf O O O Hf O O O O O Hf Hf O O O O Hf O Hf O O O Gd O Gd O Gd O Gd O Gd O O Gd O Gd O Gd O O O", "tags": "00101001100001000111111100000101000011100011011011010110011001000110111021122122111211212121211222121211122111121121221122221122221212211212122111111111111111111111", "positions_angstrom": [[4.132, 8.754, 5.914], [2.688, 8.373, 5.212], [4.685, 6.611, 16.201], [7.721, 10.191, 6.275], [5.447, 1.098, 12.861], [3.812, 10.216, 6.522], [1.936, 1.716, 6.032], [2.323, 10.156, 10.276], [0.467, 8.089, 15.507], [5.612, 3.394, 6.626], [0.353, 2.418, 8.122], [10.269, 0.332, 6.628], [8.254, 7.881, 8.449], [2.22, 2.14, 10.751], [8.756, 3.938, 7.884], [3.432, 5.638, 8.332], [9.342, 2.672, 8.715], [4.644, 0.88, 10.34], [3.628, 10.83, 18.024], [4.617, 4.036, 10.703], [7.279, 10.78, 16.393], [6.499, 5.509, 9.537], [8.613, 2.834, 12.562], [1.405, 6.199, 9.913], [0.407, 1.832, 6.584], [3.043, 1.366, 8.302], [9.001, 9.326, 8.432], [4.945, 4.82, 6.202], [0.233, 7.231, 5.533], [4.274, 9.354, 11.904], [9.237, 6.753, 5.972], [3.43, 7.844, 9.891], [8.638, 3.799, 6.257], [2.546, 6.866, 8.957], [3.883, 5.871, 6.777], [1.753, 7.31, 6.059], [2.951, 8.874, 11.075], [0.753, 4.605, 13.893], [6.832, 10.016, 11.251], [9.83, 2.774, 5.756], [2.514, 5.866, 5.882], [5.71, 3.415, 8.23], [1.784, 8.314, 12.05], [8.354, 9.973, 11.976], [7.04, 8.724, 6.056], [2.12, 4.757, 14.843], [9.446, 0.32, 11.13], [8.46, 1.379, 8.238], [5.854, 4.012, 9.72], [4.401, 7.178, 14.705], [4.424, 7.41, 6.802], [8.429, 3.644, 11.208], [5.634, 8.903, 5.252], [7.271, 6.274, 10.737], [5.343, 0.066, 11.587], [9.16, 6.843, 7.595], [8.917, 5.226, 5.544], [3.072, 1.067, 9.9], [8.16, 7.408, 9.968], [3.354, 1.25, 6.733], [6.888, 8.104, 7.577], [9.632, 3.073, 10.253], [7.098, 3.296, 5.96], [4.581, 2.198, 6.222], [8.854, 0.055, 7.388], [8.924, 8.499, 12.242], [2.612, 9.731, 14.757], [1.863, 7.658, 7.679], [7.048, 3.182, 10.512], [8.539, 5.273, 11.259], [1.559, 10.876, 15.197], [8.114, 7.74, 5.309], [8.752, 2.168, 23.304], [-0.213, 8.76, 17.113], [9.664, 2.236, 18.526], [5.943, 2.165, 23.354], [8.753, 5.67, 23.301], [7.288, 9.498, 19.738], [1.013, 3.916, 21.542], [3.508, 9.166, 23.305], [6.584, 0.64, 17.845], [7.782, 5.703, 19.764], [3.206, 7.383, 19.104], [10.047, 10.915, 22.93], [1.192, 3.297, 17.048], [8.264, 3.822, 18.911], [3.503, 2.173, 23.3], [3.26, 3.96, 18.148], [7.38, 2.167, 21.831], [1.998, 5.666, 19.767], [3.544, 7.416, 21.345], [4.775, 8.744, 19.144], [8.759, 9.168, 23.304], [10.077, 4.92, 18.92], [6.292, 9.888, 15.556], [3.5, 5.67, 23.305], [5.942, 5.666, 23.355], [3.538, 3.923, 21.345], [1.314, 3.873, 18.918], [4.797, 7.417, 22.93], [5.27, 10.726, 19.379], [2.132, 5.668, 21.829], [6.361, 3.698, 16.208], [9.941, 6.808, 19.48], [4.712, 4.003, 19.49], [6.263, 3.917, 21.541], [10.05, 7.417, 22.926], [2.552, 1.692, 15.353], [4.823, 2.071, 19.804], [7.536, 2.115, 19.818], [1.815, 2.104, 19.723], [8.789, 3.916, 21.347], [3.023, 3.508, 16.146], [7.09, 1.934, 13.565], [7.38, 5.667, 21.83], [1.755, 10.806, 18.819], [8.792, 10.915, 21.346], [0.693, 5.667, 23.352], [0.893, 7.594, 18.372], [8.626, 0.508, 19.13], [0.693, 2.166, 23.358], [5.949, 9.168, 23.356], [6.266, 10.916, 21.538], [4.792, 3.917, 22.928], [10.108, 3.874, 14.715], [7.474, 1.754, 15.599], [6.268, 7.418, 21.544], [4.8, 10.915, 22.929], [1.016, 10.917, 21.542], [3.543, 10.914, 21.347], [8.846, 7.665, 18.14], [8.793, 7.418, 21.344], [6.262, 3.975, 18.277], [2.135, 9.168, 21.83], [2.129, 2.167, 21.831], [4.748, 6.048, 19.426], [8.285, 3.853, 16.902], [1.019, 7.419, 21.536], [6.388, 6.664, 11.958], [10.043, 3.916, 22.931], [4.848, 2.4, 16.166], [7.384, 9.167, 21.832], [0.7, 9.165, 23.353], [2.287, 9.181, 19.78], [3.173, 5.787, 12.524], [0.345, 1.592, 12.12], [0.338, 0.872, 14.296], [9.843, 2.383, 16.167], [1.062, 10.577, 16.783], [-0.139, 7.143, 11.553], [0.424, 6.122, 13.366], [5.104, 5.579, 13.277], [6.441, 3.812, 14.175], [4.316, 10.715, 15.9], [1.038, 3.724, 12.537], [8.769, 10.368, 16.914], [2.165, 7.447, 14.188], [6.151, 6.842, 16.773], [6.569, 7.397, 18.815], [4.651, 4.946, 15.928], [2.497, 4.455, 10.989], [3.439, 7.103, 17.126], [8.133, 0.3, 13.375], [-0.143, 10.045, 18.996]]}, "run_times": ["melt and quench of 2 cells with the learned potential PET-MAD, 64 runs (164 atoms): 2,354 to 4,982 s each on 4 vCPUs (AMD EPYC, Intel Xeon).", "r²SCAN relaxation in VASP, 128 runs (164 atoms): 1,077 to 14,718 s each on 16 vCPUs (AMD EPYC, Intel Xeon).", "HSE06 single point in VASP, 4 runs (164 atoms): 1,086 to 1,858 s each on 16 vCPUs (AMD EPYC)."]}